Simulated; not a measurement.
{"material": "amorphous Zr₀.₇Ta₀.₃O₂.₁₅ on GaN", "family": "amorphous insulators on GaN and silicon carbide", "design": {"channel": "GaN", "host": "Zr", "guest": "Ta", "share": 0.3, "nitrogen": 0}, "what": "one periodic stack of amorphous Zr₀.₇Ta₀.₃O₂.₁₅ and GaN(0001), with two interfaces", "formula": "Ga120Ta10Zr23H18N120O80", "method": "Quenched from the melt with the learned potential PET-MAD, and partly relaxed in r²SCAN with the channel's inner planes held. The barriers use this stack's line-up, HSE06 edges for the channel, and dielectric-dependent PBE0 edges for the vibrating glass. The channel is two mirrored halves, whose backs are capped with hydrogen and face each other across a gap.", "check_against_measurements": {"summary": "Barriers for holes were compared with 18 photoemission values from three groups, mostly of simple oxides on GaN. A change of insulator within one group's values was 0.63 eV off, against 1.03 eV for predicting no change, but among the metal oxides alone it was hardly better than predicting no change. Barriers for electrons failed the same check (1.6 eV off, no better than no change), and oxynitrides, the interface's own dipole and the other properties are unchecked.", "properties": {"barrier for holes": {"bar": "missed, with an error in a change of 0.63 eV, where 0.5 was allowed and predicting no change gives 1.03", "least_change_taken_as_resolved": "0.65 eV"}}, "failed": {"barrier for electrons": "an error in a change of 1.63 eV, against a bar of 0.50 and 1.60 for predicting no change"}}, "known_limit": "Against 12 measured cases on GaN and SiC, ten of this method's conduction edges were within about 0.8 eV, as often high as low. MgO's was about 3 eV too low, and that of an oxide of Al and Ti 1.5 eV too high. So a change in the barrier for electrons between insulators was no better than predicting none.", "caveats": ["By our own rule, a cell is partly crystallised if its cations' strongest Bragg peak is over half a perfect crystal's. Glassy ones have 0.15 to 0.4 of it, and some lie between.", "The hybrid's gaps of these glasses can miss those of real films by about 2 eV either way. Silica's is 9.9 eV against a measured 8.9 (Afanas'ev and Stesmans, 2000), and MgO's barriers on GaN are 2.3 eV for holes and 0.1 for electrons, against a measured 1.2 and 2.8 (Supardan and colleagues, 2019)."], "against_photoemission": "This very pair wasn't compared. In the check's ZrO₂ on GaN, the insulator's conduction edge over the channel's valence edge is 0.32 eV below one group's measured value, and the barrier for holes is 0.75 eV above one group's measured value. This design may miss by another amount.", "quench_ps": 13.8, "partly_crystallised": false, "strongest_bragg_peak_of_the_cations": 0.468, "barriers_ev": {"electrons": 1.333, "holes": 1.13}, "r2scan_gap_at_one_k_point_ev": 2.366, "largest_force_left_ev_angstrom": 0.106, "structure_from_learned_potential": {"lattice_angstrom": [[9.567, 5.524, 0.0], [-9.567, 5.524, 0.0], [0.0, 0.0, 44.317]], "sites_fractional": [["Ga", 0.0021, 0.5042, 0.6336], ["Ga", 0.1707, 0.8341, 0.6353], ["Ga", 0.0033, 0.0045, 0.6331], ["Ga", 0.1713, 0.3378, 0.6348], ["Ga", 0.3362, 0.6671, 0.6353], ["Ga", 0.328, 0.1653, 0.6309], ["Ga", 0.5016, 0.4995, 0.6321], ["Ga", 0.6663, 0.8356, 0.6333], ["Ga", 0.5014, 0.0028, 0.6312], ["Ga", 0.6695, 0.3337, 0.6326], ["Ga", 0.8352, 0.6709, 0.6311], ["Ga", 0.8353, 0.168, 0.6317], ["N", 0.1705, 0.669, 0.6197], ["N", 0.332, 0.9985, 0.6177], ["N", 0.1641, 0.1705, 0.6179], ["N", 0.337, 0.5025, 0.6183], ["N", 0.5002, 0.8347, 0.6191], ["N", 0.5007, 0.3312, 0.6188], ["N", 0.6667, 0.6696, 0.6185], ["N", 0.8343, 0.0003, 0.6182], ["N", 0.6694, 0.1691, 0.6181], ["N", 0.8345, 0.5025, 0.6181], ["N", 0.0053, 0.8374, 0.6199], ["N", 0.0032, 0.3369, 0.6195], ["Ga", 0.1678, 0.6674, 0.5754], ["Ga", 0.3324, 0.9989, 0.5743], ["Ga", 0.1658, 0.1676, 0.5743], ["Ga", 0.3334, 0.5004, 0.5748], ["Ga", 0.4996, 0.8327, 0.5749], ["Ga", 0.5002, 0.333, 0.5745], ["Ga", 0.6663, 0.6673, 0.5744], ["Ga", 0.8334, 0.9998, 0.5745], ["Ga", 0.6671, 0.1671, 0.5741], ["Ga", 0.8339, 0.5001, 0.5743], ["Ga", 0.0018, 0.8345, 0.575], ["Ga", 0.0013, 0.3343, 0.5751], ["N", 0.0, 0.5, 0.5601], ["N", 0.1667, 0.8333, 0.5601], ["N", 0.0, 0.0, 0.5601], ["N", 0.1667, 0.3333, 0.5601], ["N", 0.3333, 0.6667, 0.5601], ["N", 0.3333, 0.1667, 0.5601], ["N", 0.5, 0.5, 0.5601], ["N", 0.6667, 0.8333, 0.5601], ["N", 0.5, 0.0, 0.5601], ["N", 0.6667, 0.3333, 0.5601], ["N", 0.8333, 0.6667, 0.5601], ["N", 0.8333, 0.1667, 0.5601], ["Ga", 0.0, 0.5, 0.5159], ["Ga", 0.1667, 0.8333, 0.5159], ["Ga", 0.0, 0.0, 0.5159], ["Ga", 0.1667, 0.3333, 0.5159], ["Ga", 0.3333, 0.6667, 0.5159], ["Ga", 0.3333, 0.1667, 0.5159], ["Ga", 0.5, 0.5, 0.5159], ["Ga", 0.6667, 0.8333, 0.5159], ["Ga", 0.5, 0.0, 0.5159], ["Ga", 0.6667, 0.3333, 0.5159], ["Ga", 0.8333, 0.6667, 0.5159], ["Ga", 0.8333, 0.1667, 0.5159], ["N", 0.1667, 0.6667, 0.5015], ["N", 0.3333, 1.0, 0.5015], ["N", 0.1667, 0.1667, 0.5015], ["N", 0.3333, 0.5, 0.5015], ["N", 0.5, 0.8333, 0.5015], ["N", 0.5, 0.3333, 0.5015], ["N", 0.6667, 0.6667, 0.5015], ["N", 0.8333, 1.0, 0.5015], ["N", 0.6667, 0.1667, 0.5015], ["N", 0.8333, 0.5, 0.5015], ["N", 0.0, 0.8333, 0.5015], ["N", 1.0, 0.3333, 0.5015], ["Ga", 0.1667, 0.6667, 0.4573], ["Ga", 0.3333, 1.0, 0.4573], ["Ga", 0.1667, 0.1667, 0.4573], ["Ga", 0.3333, 0.5, 0.4573], ["Ga", 0.5, 0.8333, 0.4573], ["Ga", 0.5, 0.3333, 0.4573], ["Ga", 0.6667, 0.6667, 0.4573], ["Ga", 0.8333, 1.0, 0.4573], ["Ga", 0.6667, 0.1667, 0.4573], ["Ga", 0.8333, 0.5, 0.4573], ["Ga", 0.0, 0.8333, 0.4573], ["Ga", 1.0, 0.3333, 0.4573], ["N", 0.0, 0.5, 0.4429], ["N", 0.1667, 0.8333, 0.4429], ["N", 0.0, 0.0, 0.4429], ["N", 0.1667, 0.3333, 0.4429], ["N", 0.3333, 0.6667, 0.4429], ["N", 0.3333, 0.1667, 0.4429], ["N", 0.5, 0.5, 0.4429], ["N", 0.6667, 0.8333, 0.4429], ["N", 0.5, 0.0, 0.4429], ["N", 0.6667, 0.3333, 0.4429], ["N", 0.8333, 0.6667, 0.4429], ["N", 0.8333, 0.1667, 0.4429], ["Ga", 0.0, 0.5, 0.3987], ["Ga", 0.1667, 0.8333, 0.3987], ["Ga", 0.0, 0.0, 0.3987], ["Ga", 0.1667, 0.3333, 0.3987], ["Ga", 0.3333, 0.6667, 0.3987], ["Ga", 0.3333, 0.1667, 0.3987], ["Ga", 0.5, 0.5, 0.3987], ["Ga", 0.6667, 0.8333, 0.3987], ["Ga", 0.5, 0.0, 0.3987], ["Ga", 0.6667, 0.3333, 0.3987], ["Ga", 0.8333, 0.6667, 0.3987], ["Ga", 0.8333, 0.1667, 0.3987], ["N", 0.1667, 0.6667, 0.3842], ["N", 0.3333, 1.0, 0.3842], ["N", 0.1667, 0.1667, 0.3842], ["N", 0.3333, 0.5, 0.3842], ["N", 0.5, 0.8333, 0.3842], ["N", 0.5, 0.3333, 0.3842], ["N", 0.6667, 0.6667, 0.3842], ["N", 0.8333, 1.0, 0.3842], ["N", 0.6667, 0.1667, 0.3842], ["N", 0.8333, 0.5, 0.3842], ["N", 0.0, 0.8333, 0.3842], ["N", 1.0, 0.3333, 0.3842], ["H", 0.3333, 1.0, 0.3612], ["H", 0.1667, 0.1667, 0.3612], ["H", 0.3333, 0.5, 0.3612], ["H", 0.5, 0.8333, 0.3612], ["H", 0.6667, 0.6667, 0.3612], ["H", 0.6667, 0.1667, 0.3612], ["H", 0.8333, 0.5, 0.3612], ["H", 0.0, 0.8333, 0.3612], ["H", 1.0, 0.3333, 0.3612], ["Ga", 0.9987, 0.4971, 0.9994], ["Ga", 0.1681, 0.8313, 0.9987], ["Ga", 0.0007, 0.0009, 0.9987], ["Ga", 0.1703, 0.3329, 0.002], ["Ga", 0.334, 0.666, 0.0029], ["Ga", 0.3337, 0.1612, 0.0012], ["Ga", 0.5015, 0.4987, 0.0023], ["Ga", 0.6654, 0.8342, 0.9994], ["Ga", 0.5011, 0.9973, 0.0022], ["Ga", 0.666, 0.3312, 0.0001], ["Ga", 0.8344, 0.6667, 0.9984], ["Ga", 0.8387, 0.1664, 0.9993], ["N", 0.1646, 0.6642, 0.0142], ["N", 0.3327, 0.994, 0.0155], ["N", 0.1667, 0.1639, 0.0146], ["N", 0.3355, 0.4988, 0.0161], ["N", 0.5014, 0.8302, 0.016], ["N", 0.4996, 0.3303, 0.0148], ["N", 0.6691, 0.6679, 0.0138], ["N", 0.8338, 0.9991, 0.0141], ["N", 0.6711, 0.167, 0.0141], ["N", 0.8326, 0.5002, 0.014], ["N", 0.0011, 0.8338, 0.0131], ["N", 0.0029, 0.3339, 0.0145], ["Ga", 0.1659, 0.6666, 0.0584], ["Ga", 0.3327, 0.9984, 0.0589], ["Ga", 0.1663, 0.1657, 0.0586], ["Ga", 0.3336, 0.4997, 0.0595], ["Ga", 0.5008, 0.8329, 0.0593], ["Ga", 0.5001, 0.3326, 0.0588], ["Ga", 0.6679, 0.6676, 0.0582], ["Ga", 0.8336, 0.0, 0.0581], ["Ga", 0.6679, 0.1671, 0.0584], ["Ga", 0.8334, 0.5005, 0.0581], ["Ga", 0.0003, 0.8335, 0.0577], ["Ga", 0.0001, 0.3336, 0.0585], ["N", 0.0, 0.5, 0.073], ["N", 0.1667, 0.8333, 0.073], ["N", 0.0, 0.0, 0.073], ["N", 0.1667, 0.3333, 0.073], ["N", 0.3333, 0.6667, 0.073], ["N", 0.3333, 0.1667, 0.073], ["N", 0.5, 0.5, 0.073], ["N", 0.6667, 0.8333, 0.073], ["N", 0.5, 0.0, 0.073], ["N", 0.6667, 0.3333, 0.073], ["N", 0.8333, 0.6667, 0.073], ["N", 0.8333, 0.1667, 0.073], ["Ga", 0.0, 0.5, 0.1172], ["Ga", 0.1667, 0.8333, 0.1172], ["Ga", 0.0, 0.0, 0.1172], ["Ga", 0.1667, 0.3333, 0.1172], ["Ga", 0.3333, 0.6667, 0.1172], ["Ga", 0.3333, 0.1667, 0.1172], ["Ga", 0.5, 0.5, 0.1172], ["Ga", 0.6667, 0.8333, 0.1172], ["Ga", 0.5, 0.0, 0.1172], ["Ga", 0.6667, 0.3333, 0.1172], ["Ga", 0.8333, 0.6667, 0.1172], ["Ga", 0.8333, 0.1667, 0.1172], ["N", 0.1667, 0.6667, 0.1317], ["N", 0.3333, 1.0, 0.1317], ["N", 0.1667, 0.1667, 0.1317], ["N", 0.3333, 0.5, 0.1317], ["N", 0.5, 0.8333, 0.1317], ["N", 0.5, 0.3333, 0.1317], ["N", 0.6667, 0.6667, 0.1317], ["N", 0.8333, 1.0, 0.1317], ["N", 0.6667, 0.1667, 0.1317], ["N", 0.8333, 0.5, 0.1317], ["N", 0.0, 0.8333, 0.1317], ["N", 1.0, 0.3333, 0.1317], ["Ga", 0.1667, 0.6667, 0.1758], ["Ga", 0.3333, 1.0, 0.1758], ["Ga", 0.1667, 0.1667, 0.1758], ["Ga", 0.3333, 0.5, 0.1758], ["Ga", 0.5, 0.8333, 0.1758], ["Ga", 0.5, 0.3333, 0.1758], ["Ga", 0.6667, 0.6667, 0.1758], ["Ga", 0.8333, 1.0, 0.1758], ["Ga", 0.6667, 0.1667, 0.1758], ["Ga", 0.8333, 0.5, 0.1758], ["Ga", 0.0, 0.8333, 0.1758], ["Ga", 1.0, 0.3333, 0.1758], ["N", 0.0, 0.5, 0.1903], ["N", 0.1667, 0.8333, 0.1903], ["N", 0.0, 0.0, 0.1903], ["N", 0.1667, 0.3333, 0.1903], ["N", 0.3333, 0.6667, 0.1903], ["N", 0.3333, 0.1667, 0.1903], ["N", 0.5, 0.5, 0.1903], ["N", 0.6667, 0.8333, 0.1903], ["N", 0.5, 0.0, 0.1903], ["N", 0.6667, 0.3333, 0.1903], ["N", 0.8333, 0.6667, 0.1903], ["N", 0.8333, 0.1667, 0.1903], ["Ga", 0.0, 0.5, 0.2344], ["Ga", 0.1667, 0.8333, 0.2344], ["Ga", 0.0, 0.0, 0.2344], ["Ga", 0.1667, 0.3333, 0.2344], ["Ga", 0.3333, 0.6667, 0.2344], ["Ga", 0.3333, 0.1667, 0.2344], ["Ga", 0.5, 0.5, 0.2344], ["Ga", 0.6667, 0.8333, 0.2344], ["Ga", 0.5, 0.0, 0.2344], ["Ga", 0.6667, 0.3333, 0.2344], ["Ga", 0.8333, 0.6667, 0.2344], ["Ga", 0.8333, 0.1667, 0.2344], ["N", 0.1667, 0.6667, 0.2489], ["N", 0.3333, 1.0, 0.2489], ["N", 0.1667, 0.1667, 0.2489], ["N", 0.3333, 0.5, 0.2489], ["N", 0.5, 0.8333, 0.2489], ["N", 0.5, 0.3333, 0.2489], ["N", 0.6667, 0.6667, 0.2489], ["N", 0.8333, 1.0, 0.2489], ["N", 0.6667, 0.1667, 0.2489], ["N", 0.8333, 0.5, 0.2489], ["N", 0.0, 0.8333, 0.2489], ["N", 1.0, 0.3333, 0.2489], ["H", 0.3333, 1.0, 0.2719], ["H", 0.1667, 0.1667, 0.2719], ["H", 0.3333, 0.5, 0.2719], ["H", 0.5, 0.8333, 0.2719], ["H", 0.6667, 0.6667, 0.2719], ["H", 0.6667, 0.1667, 0.2719], ["H", 0.8333, 0.5, 0.2719], ["H", 0.0, 0.8333, 0.2719], ["H", 1.0, 0.3333, 0.2719], ["O", 0.6724, 0.8455, 0.9572], ["O", 0.4851, 0.4938, 0.8516], ["Zr", 0.3377, 0.2938, 0.8731], ["Ta", 0.7008, 0.514, 0.695], ["O", 0.8267, 0.8853, 0.7332], ["O", 0.5911, 0.9857, 0.7463], ["Zr", 0.7274, 0.9059, 0.8299], ["O", 0.0293, 0.445, 0.7283], ["Zr", 0.5331, 0.9023, 0.9253], ["Ta", 0.834, 0.0005, 0.6961], ["Ta", 0.1122, 0.4566, 0.8742], ["O", 0.1968, 0.3782, 0.7953], ["Zr", 0.1376, 0.4899, 0.7671], ["O", 0.6939, 0.3537, 0.6751], ["O", 0.0409, 0.5808, 0.788], ["O", 0.8758, 0.1895, 0.9577], ["O", 0.1521, 0.8143, 0.9564], ["O", 0.9406, 0.2973, 0.7859], ["O", 0.337, 0.6468, 0.9616], ["O", 0.9754, 0.4906, 0.9578], ["O", 0.9423, 0.9894, 0.8397], ["Zr", 0.8061, 0.2885, 0.9297], ["O", 0.3332, 0.6773, 0.7874], ["O", 0.787, 0.4753, 0.8179], ["Ta", 0.3543, 0.0348, 0.6938], ["Ta", 0.0278, 0.9593, 0.7547], ["Ta", 0.8048, 0.3081, 0.8199], ["O", 0.9868, 0.3764, 0.8409], ["O", 0.7003, 0.6491, 0.9055], ["O", 0.4622, 0.2004, 0.7173], ["O", 0.6677, 0.1853, 0.7923], ["O", 0.187, 0.8323, 0.6785], ["O", 0.2578, 0.5977, 0.8526], ["Zr", 0.304, 0.0417, 0.8163], ["Zr", 0.2407, 0.9973, 0.9288], ["Zr", 0.9898, 0.7054, 0.8075], ["O", 0.3539, 0.6559, 0.6761], ["O", 0.209, 0.3603, 0.6751], ["O", 0.4997, 0.273, 0.9023], ["Zr", 0.0647, 0.6646, 0.7093], ["O", 0.1887, 0.8094, 0.8266], ["Ta", 0.4036, 0.8151, 0.7539], ["O", 0.0782, 0.5827, 0.8963], ["O", 0.7095, 0.2548, 0.8563], ["O", 0.9464, 0.0555, 0.7805], ["O", 0.9908, 0.0099, 0.9565], ["O", 0.6797, 0.8675, 0.6752], ["O", 0.9808, 0.0118, 0.6753], ["O", 0.1587, 0.293, 0.8587], ["O", 0.6154, 0.5531, 0.728], ["O", 0.4922, 0.0287, 0.6723], ["O", 0.7962, 0.7008, 0.7906], ["Zr", 0.0415, 0.2067, 0.8181], ["O", 0.4958, 0.7173, 0.7381], ["O", 0.4005, 0.9356, 0.7877], ["O", 0.677, 0.858, 0.8991], ["O", 0.5191, 0.4921, 0.6743], ["O", 0.4344, 0.2212, 0.8458], ["O", 0.8328, 0.673, 0.9557], ["O", 0.1958, 0.3433, 0.9601], ["Zr", 0.3146, 0.3098, 0.7731], ["O", 0.5181, 0.5089, 0.7855], ["O", 0.0246, 0.8362, 0.9099], ["O", 0.8497, 0.5284, 0.7192], ["O", 0.1805, 0.1261, 0.745], ["Zr", 0.5242, 0.1312, 0.8758], ["Zr", 0.7863, 0.0993, 0.7678], ["O", 0.4281, 0.6831, 0.9091], ["O", 0.8189, 0.6693, 0.673], ["O", 0.2155, 0.1699, 0.9109], ["Zr", 0.6531, 0.7038, 0.7575], ["Zr", 0.9897, 0.6398, 0.9291], ["O", 0.9513, 0.2866, 0.9023], ["O", 0.3821, 0.9609, 0.9072], ["O", 0.5313, 0.7991, 0.8501], ["O", 0.8108, 0.1139, 0.8247], ["Zr", 0.0492, 0.1921, 0.9257], ["O", 0.3278, 0.121, 0.9615], ["O", 0.0933, 0.9082, 0.7894], ["O", 0.6648, 0.8691, 0.788], ["O", 0.4513, 0.4718, 0.9049], ["O", 0.2092, 0.1704, 0.8095], ["O", 0.5068, 0.969, 0.9624], ["O", 0.7059, 0.7193, 0.8471], ["O", 0.3504, 0.9442, 0.7324], ["Zr", 0.6187, 0.4471, 0.9272], ["O", 0.4947, 0.4935, 0.9598], ["O", 0.2778, 0.119, 0.6705], ["O", 0.2263, 0.6812, 0.7359], ["O", 0.7215, 0.2529, 0.7379], ["O", 0.9974, 0.5148, 0.6749], ["Ta", 0.5594, 0.6641, 0.8807], ["O", 0.2846, 0.4311, 0.7412], ["Zr", 0.8579, 0.3249, 0.7051], ["Zr", 0.3593, 0.5061, 0.6983], ["Ta", 0.0121, 0.9144, 0.8692], ["O", 0.9409, 0.0069, 0.8999], ["O", 0.4356, 0.9876, 0.8436], ["Zr", 0.3521, 0.7799, 0.8274], ["O", 0.8826, 0.1493, 0.7267], ["O", 0.805, 0.468, 0.912], ["O", 0.4201, 0.1969, 0.7826], ["O", 0.1992, 0.0248, 0.8617], ["O", 0.9511, 0.7421, 0.8512], ["O", 0.8317, 0.1627, 0.6738], ["O", 0.663, 0.3308, 0.9582], ["Ta", 0.3455, 0.5112, 0.9382], ["Zr", 0.5228, 0.1338, 0.7539], ["O", 0.2025, 0.4162, 0.9084], ["Zr", 0.8195, 0.8429, 0.9301], ["Zr", 0.645, 0.5447, 0.8199], ["O", 0.6532, 0.1091, 0.9097], ["O", 0.0342, 0.8167, 0.7316]]}, "structure_after_r2scan": {"lattice_angstrom": [[9.567, 5.524, 0.0], [-9.567, 5.524, 0.0], [0.0, 0.0, 44.317]], "sites_fractional": [["Ga", 0.0014, 0.5048, 0.6336], ["Ga", 0.1698, 0.8342, 0.6351], ["Ga", 0.0026, 0.0051, 0.6337], ["Ga", 0.1702, 0.3377, 0.6344], ["Ga", 0.3353, 0.6672, 0.6351], ["Ga", 0.327, 0.1651, 0.6306], ["Ga", 0.5007, 0.4998, 0.6321], ["Ga", 0.6658, 0.8367, 0.6334], ["Ga", 0.5, 0.0036, 0.6314], ["Ga", 0.6687, 0.3346, 0.6325], ["Ga", 0.8337, 0.6706, 0.631], ["Ga", 0.8346, 0.1686, 0.6317], ["N", 0.1698, 0.6693, 0.6195], ["N", 0.331, 0.9985, 0.6174], ["N", 0.1629, 0.1703, 0.6178], ["N", 0.3363, 0.5026, 0.6183], ["N", 0.4997, 0.8357, 0.6193], ["N", 0.4997, 0.3315, 0.6187], ["N", 0.6657, 0.6704, 0.6184], ["N", 0.834, 0.0011, 0.6183], ["N", 0.6685, 0.1695, 0.6181], ["N", 0.8339, 0.5032, 0.618], ["N", 0.0042, 0.8379, 0.6201], ["N", 0.0023, 0.3374, 0.6195], ["Ga", 0.1676, 0.6674, 0.5753], ["Ga", 0.3324, 0.999, 0.5741], ["Ga", 0.1655, 0.1675, 0.5743], ["Ga", 0.3333, 0.5004, 0.5748], ["Ga", 0.4995, 0.8329, 0.575], ["Ga", 0.5002, 0.3332, 0.5745], ["Ga", 0.6661, 0.6674, 0.5744], ["Ga", 0.8335, 0.9999, 0.5746], ["Ga", 0.667, 0.1671, 0.5742], ["Ga", 0.8338, 0.5002, 0.5743], ["Ga", 0.0018, 0.8348, 0.5751], ["Ga", 0.0012, 0.3344, 0.5751], ["N", 0.0, 0.5, 0.5601], ["N", 0.1667, 0.8333, 0.5601], ["N", 0.0, 0.0, 0.5601], ["N", 0.1667, 0.3333, 0.5601], ["N", 0.3333, 0.6667, 0.5601], ["N", 0.3333, 0.1667, 0.5601], ["N", 0.5, 0.5, 0.5601], ["N", 0.6667, 0.8333, 0.5601], ["N", 0.5, 0.0, 0.5601], ["N", 0.6667, 0.3333, 0.5601], ["N", 0.8333, 0.6667, 0.5601], ["N", 0.8333, 0.1667, 0.5601], ["Ga", 0.0, 0.5, 0.5159], ["Ga", 0.1667, 0.8333, 0.5159], ["Ga", 0.0, 0.0, 0.5159], ["Ga", 0.1667, 0.3333, 0.5159], ["Ga", 0.3333, 0.6667, 0.5159], ["Ga", 0.3333, 0.1667, 0.5159], ["Ga", 0.5, 0.5, 0.5159], ["Ga", 0.6667, 0.8333, 0.5159], ["Ga", 0.5, 0.0, 0.5159], ["Ga", 0.6667, 0.3333, 0.5159], ["Ga", 0.8333, 0.6667, 0.5159], ["Ga", 0.8333, 0.1667, 0.5159], ["N", 0.1667, 0.6667, 0.5015], ["N", 0.3333, 1.0, 0.5015], ["N", 0.1667, 0.1667, 0.5015], ["N", 0.3333, 0.5, 0.5015], ["N", 0.5, 0.8333, 0.5015], ["N", 0.5, 0.3333, 0.5015], ["N", 0.6667, 0.6667, 0.5015], ["N", 0.8333, 1.0, 0.5015], ["N", 0.6667, 0.1667, 0.5015], ["N", 0.8333, 0.5, 0.5015], ["N", 0.0, 0.8333, 0.5015], ["N", 1.0, 0.3333, 0.5015], ["Ga", 0.1667, 0.6667, 0.4573], ["Ga", 0.3333, 1.0, 0.4573], ["Ga", 0.1667, 0.1667, 0.4573], ["Ga", 0.3333, 0.5, 0.4573], ["Ga", 0.5, 0.8333, 0.4573], ["Ga", 0.5, 0.3333, 0.4573], ["Ga", 0.6667, 0.6667, 0.4573], ["Ga", 0.8333, 1.0, 0.4573], ["Ga", 0.6667, 0.1667, 0.4573], ["Ga", 0.8333, 0.5, 0.4573], ["Ga", 0.0, 0.8333, 0.4573], ["Ga", 1.0, 0.3333, 0.4573], ["N", 0.0, 0.5, 0.4429], ["N", 0.1667, 0.8333, 0.4429], ["N", 0.0, 0.0, 0.4429], ["N", 0.1667, 0.3333, 0.4429], ["N", 0.3333, 0.6667, 0.4429], ["N", 0.3333, 0.1667, 0.4429], ["N", 0.5, 0.5, 0.4429], ["N", 0.6667, 0.8333, 0.4429], ["N", 0.5, 0.0, 0.4429], ["N", 0.6667, 0.3333, 0.4429], ["N", 0.8333, 0.6667, 0.4429], ["N", 0.8333, 0.1667, 0.4429], ["Ga", 0.0, 0.5, 0.3987], ["Ga", 0.1667, 0.8333, 0.3987], ["Ga", 0.0, 0.0, 0.3987], ["Ga", 0.1667, 0.3333, 0.3987], ["Ga", 0.3333, 0.6667, 0.3987], ["Ga", 0.3333, 0.1667, 0.3987], ["Ga", 0.5, 0.5, 0.3987], ["Ga", 0.6667, 0.8333, 0.3987], ["Ga", 0.5, 0.0, 0.3987], ["Ga", 0.6667, 0.3333, 0.3987], ["Ga", 0.8333, 0.6667, 0.3987], ["Ga", 0.8333, 0.1667, 0.3987], ["N", 0.1667, 0.6667, 0.3842], ["N", 0.3333, 1.0, 0.3842], ["N", 0.1667, 0.1667, 0.3842], ["N", 0.3333, 0.5, 0.3842], ["N", 0.5, 0.8333, 0.3842], ["N", 0.5, 0.3333, 0.3842], ["N", 0.6667, 0.6667, 0.3842], ["N", 0.8333, 1.0, 0.3842], ["N", 0.6667, 0.1667, 0.3842], ["N", 0.8333, 0.5, 0.3842], ["N", 0.0, 0.8333, 0.3842], ["N", 1.0, 0.3333, 0.3842], ["H", 0.3333, 1.0, 0.3612], ["H", 0.1667, 0.1667, 0.3612], ["H", 0.3333, 0.5, 0.3612], ["H", 0.5, 0.8333, 0.3612], ["H", 0.6667, 0.6667, 0.3612], ["H", 0.6667, 0.1667, 0.3612], ["H", 0.8333, 0.5, 0.3612], ["H", 0.0, 0.8333, 0.3612], ["H", 1.0, 0.3333, 0.3612], ["Ga", 0.9972, 0.4966, 0.9992], ["Ga", 0.1665, 0.8304, 0.9986], ["Ga", 0.9992, 0.0001, 0.9985], ["Ga", 0.1689, 0.3317, 0.0021], ["Ga", 0.3326, 0.6651, 0.0029], ["Ga", 0.332, 0.1602, 0.001], ["Ga", 0.5001, 0.498, 0.0024], ["Ga", 0.6642, 0.8337, 0.9993], ["Ga", 0.4996, 0.9962, 0.0018], ["Ga", 0.6645, 0.3302, 0.9998], ["Ga", 0.8329, 0.6661, 0.9983], ["Ga", 0.8375, 0.1659, 0.9992], ["N", 0.1633, 0.6636, 0.0141], ["N", 0.3316, 0.9932, 0.0153], ["N", 0.1655, 0.1629, 0.0146], ["N", 0.3343, 0.4979, 0.0162], ["N", 0.5003, 0.8295, 0.0159], ["N", 0.4983, 0.3294, 0.0147], ["N", 0.6679, 0.6675, 0.0138], ["N", 0.8327, 0.9986, 0.014], ["N", 0.6696, 0.1659, 0.0139], ["N", 0.8313, 0.4995, 0.0139], ["N", 0.9999, 0.8331, 0.0131], ["N", 0.0017, 0.3335, 0.0145], ["Ga", 0.1656, 0.6665, 0.0584], ["Ga", 0.3326, 0.9984, 0.0588], ["Ga", 0.1661, 0.1655, 0.0586], ["Ga", 0.3334, 0.4996, 0.0595], ["Ga", 0.5008, 0.833, 0.0592], ["Ga", 0.4999, 0.3324, 0.0587], ["Ga", 0.6678, 0.6677, 0.0582], ["Ga", 0.8334, 1.0, 0.0581], ["Ga", 0.6676, 0.1669, 0.0582], ["Ga", 0.8331, 0.5005, 0.058], ["Ga", 0.0001, 0.8335, 0.0576], ["Ga", 0.9999, 0.3337, 0.0585], ["N", 0.0, 0.5, 0.073], ["N", 0.1667, 0.8333, 0.073], ["N", 0.0, 0.0, 0.073], ["N", 0.1667, 0.3333, 0.073], ["N", 0.3333, 0.6667, 0.073], ["N", 0.3333, 0.1667, 0.073], ["N", 0.5, 0.5, 0.073], ["N", 0.6667, 0.8333, 0.073], ["N", 0.5, 0.0, 0.073], ["N", 0.6667, 0.3333, 0.073], ["N", 0.8333, 0.6667, 0.073], ["N", 0.8333, 0.1667, 0.073], ["Ga", 0.0, 0.5, 0.1172], ["Ga", 0.1667, 0.8333, 0.1172], ["Ga", 0.0, 0.0, 0.1172], ["Ga", 0.1667, 0.3333, 0.1172], ["Ga", 0.3333, 0.6667, 0.1172], ["Ga", 0.3333, 0.1667, 0.1172], ["Ga", 0.5, 0.5, 0.1172], ["Ga", 0.6667, 0.8333, 0.1172], ["Ga", 0.5, 0.0, 0.1172], ["Ga", 0.6667, 0.3333, 0.1172], ["Ga", 0.8333, 0.6667, 0.1172], ["Ga", 0.8333, 0.1667, 0.1172], ["N", 0.1667, 0.6667, 0.1317], ["N", 0.3333, 1.0, 0.1317], ["N", 0.1667, 0.1667, 0.1317], ["N", 0.3333, 0.5, 0.1317], ["N", 0.5, 0.8333, 0.1317], ["N", 0.5, 0.3333, 0.1317], ["N", 0.6667, 0.6667, 0.1317], ["N", 0.8333, 1.0, 0.1317], ["N", 0.6667, 0.1667, 0.1317], ["N", 0.8333, 0.5, 0.1317], ["N", 0.0, 0.8333, 0.1317], ["N", 1.0, 0.3333, 0.1317], ["Ga", 0.1667, 0.6667, 0.1758], ["Ga", 0.3333, 1.0, 0.1758], ["Ga", 0.1667, 0.1667, 0.1758], ["Ga", 0.3333, 0.5, 0.1758], ["Ga", 0.5, 0.8333, 0.1758], ["Ga", 0.5, 0.3333, 0.1758], ["Ga", 0.6667, 0.6667, 0.1758], ["Ga", 0.8333, 1.0, 0.1758], ["Ga", 0.6667, 0.1667, 0.1758], ["Ga", 0.8333, 0.5, 0.1758], ["Ga", 0.0, 0.8333, 0.1758], ["Ga", 1.0, 0.3333, 0.1758], ["N", 0.0, 0.5, 0.1903], ["N", 0.1667, 0.8333, 0.1903], ["N", 0.0, 0.0, 0.1903], ["N", 0.1667, 0.3333, 0.1903], ["N", 0.3333, 0.6667, 0.1903], ["N", 0.3333, 0.1667, 0.1903], ["N", 0.5, 0.5, 0.1903], ["N", 0.6667, 0.8333, 0.1903], ["N", 0.5, 0.0, 0.1903], ["N", 0.6667, 0.3333, 0.1903], ["N", 0.8333, 0.6667, 0.1903], ["N", 0.8333, 0.1667, 0.1903], ["Ga", 0.0, 0.5, 0.2344], ["Ga", 0.1667, 0.8333, 0.2344], ["Ga", 0.0, 0.0, 0.2344], ["Ga", 0.1667, 0.3333, 0.2344], ["Ga", 0.3333, 0.6667, 0.2344], ["Ga", 0.3333, 0.1667, 0.2344], ["Ga", 0.5, 0.5, 0.2344], ["Ga", 0.6667, 0.8333, 0.2344], ["Ga", 0.5, 0.0, 0.2344], ["Ga", 0.6667, 0.3333, 0.2344], ["Ga", 0.8333, 0.6667, 0.2344], ["Ga", 0.8333, 0.1667, 0.2344], ["N", 0.1667, 0.6667, 0.2489], ["N", 0.3333, 1.0, 0.2489], ["N", 0.1667, 0.1667, 0.2489], ["N", 0.3333, 0.5, 0.2489], ["N", 0.5, 0.8333, 0.2489], ["N", 0.5, 0.3333, 0.2489], ["N", 0.6667, 0.6667, 0.2489], ["N", 0.8333, 1.0, 0.2489], ["N", 0.6667, 0.1667, 0.2489], ["N", 0.8333, 0.5, 0.2489], ["N", 0.0, 0.8333, 0.2489], ["N", 1.0, 0.3333, 0.2489], ["H", 0.3333, 1.0, 0.2719], ["H", 0.1667, 0.1667, 0.2719], ["H", 0.3333, 0.5, 0.2719], ["H", 0.5, 0.8333, 0.2719], ["H", 0.6667, 0.6667, 0.2719], ["H", 0.6667, 0.1667, 0.2719], ["H", 0.8333, 0.5, 0.2719], ["H", 0.0, 0.8333, 0.2719], ["H", 1.0, 0.3333, 0.2719], ["O", 0.669, 0.8439, 0.9571], ["O", 0.4808, 0.4912, 0.8518], ["Zr", 0.3324, 0.2892, 0.8726], ["Ta", 0.6976, 0.5144, 0.6954], ["O", 0.8238, 0.8881, 0.734], ["O", 0.5896, 0.9859, 0.7475], ["Zr", 0.7182, 0.9075, 0.8331], ["O", 0.0253, 0.4455, 0.7285], ["Zr", 0.5287, 0.9005, 0.925], ["Ta", 0.8291, 0.0024, 0.6965], ["Ta", 0.106, 0.4526, 0.8744], ["O", 0.1919, 0.376, 0.795], ["Zr", 0.1334, 0.489, 0.7671], ["O", 0.6908, 0.3559, 0.6746], ["O", 0.0377, 0.582, 0.7872], ["O", 0.8706, 0.1879, 0.9576], ["O", 0.1476, 0.8124, 0.9563], ["O", 0.9362, 0.2975, 0.7856], ["O", 0.3312, 0.6423, 0.9618], ["O", 0.9721, 0.4894, 0.9577], ["O", 0.935, 0.9892, 0.8405], ["Zr", 0.8021, 0.2865, 0.9295], ["O", 0.328, 0.6753, 0.7877], ["O", 0.7844, 0.4753, 0.8181], ["Ta", 0.3477, 0.0335, 0.6938], ["Ta", 0.0251, 0.9588, 0.7548], ["Ta", 0.8021, 0.3083, 0.8192], ["O", 0.9821, 0.374, 0.8408], ["O", 0.6941, 0.6457, 0.9056], ["O", 0.4498, 0.1977, 0.7175], ["O", 0.6662, 0.1869, 0.7911], ["O", 0.1836, 0.8305, 0.678], ["O", 0.2501, 0.5939, 0.8526], ["Zr", 0.3, 0.04, 0.8162], ["Zr", 0.2359, 0.9941, 0.9288], ["Zr", 0.9858, 0.7045, 0.8075], ["O", 0.35, 0.6536, 0.6758], ["O", 0.205, 0.3578, 0.6748], ["O", 0.4974, 0.2719, 0.9018], ["Zr", 0.063, 0.6643, 0.7094], ["O", 0.1829, 0.8073, 0.827], ["Ta", 0.3997, 0.8139, 0.7544], ["O", 0.0687, 0.5775, 0.8961], ["O", 0.7038, 0.2478, 0.8551], ["O", 0.9487, 0.0579, 0.7805], ["O", 0.9874, 0.008, 0.9565], ["O", 0.6774, 0.8694, 0.6751], ["O", 0.9756, 0.0133, 0.6756], ["O", 0.1543, 0.2923, 0.8589], ["O", 0.6151, 0.5569, 0.7283], ["O", 0.4871, 0.0311, 0.6722], ["O", 0.7933, 0.6977, 0.7905], ["Zr", 0.0384, 0.2063, 0.8184], ["O", 0.4947, 0.7189, 0.739], ["O", 0.3945, 0.9338, 0.7876], ["O", 0.6744, 0.8568, 0.8982], ["O", 0.5148, 0.4915, 0.6742], ["O", 0.4301, 0.2175, 0.8458], ["O", 0.8287, 0.6715, 0.9556], ["O", 0.1927, 0.3382, 0.9603], ["Zr", 0.3115, 0.309, 0.7733], ["O", 0.5149, 0.5091, 0.7859], ["O", 0.0198, 0.8344, 0.9097], ["O", 0.8498, 0.5327, 0.7187], ["O", 0.1777, 0.1247, 0.7449], ["Zr", 0.5206, 0.1289, 0.8756], ["Zr", 0.7822, 0.0918, 0.7696], ["O", 0.4245, 0.6797, 0.9096], ["O", 0.8121, 0.6683, 0.6727], ["O", 0.2105, 0.1664, 0.9103], ["Zr", 0.6502, 0.7037, 0.7583], ["Zr", 0.984, 0.6376, 0.9291], ["O", 0.9452, 0.2816, 0.9022], ["O", 0.3772, 0.959, 0.9067], ["O", 0.5198, 0.7931, 0.8515], ["O", 0.8077, 0.1136, 0.8234], ["Zr", 0.0452, 0.1895, 0.9257], ["O", 0.3226, 0.1191, 0.9613], ["O", 0.0907, 0.9077, 0.7894], ["O", 0.6647, 0.8681, 0.7905], ["O", 0.4435, 0.4672, 0.905], ["O", 0.2077, 0.1716, 0.8102], ["O", 0.4988, 0.9652, 0.962], ["O", 0.6988, 0.7181, 0.8471], ["O", 0.3521, 0.9424, 0.7316], ["Zr", 0.6129, 0.4438, 0.9273], ["O", 0.4913, 0.4916, 0.9599], ["O", 0.2709, 0.1149, 0.6696], ["O", 0.2247, 0.6796, 0.7358], ["O", 0.7069, 0.2608, 0.7354], ["O", 0.9954, 0.5153, 0.6747], ["Ta", 0.5519, 0.6579, 0.8809], ["O", 0.2818, 0.4289, 0.7411], ["Zr", 0.8529, 0.3251, 0.7054], ["Zr", 0.3535, 0.5027, 0.6981], ["Ta", 0.0072, 0.9132, 0.8692], ["O", 0.9362, 0.0055, 0.9001], ["O", 0.4319, 0.9855, 0.8433], ["Zr", 0.345, 0.777, 0.8277], ["O", 0.87, 0.1488, 0.7274], ["O", 0.7988, 0.4658, 0.912], ["O", 0.4151, 0.1944, 0.7825], ["O", 0.1932, 0.0228, 0.8609], ["O", 0.9436, 0.7412, 0.8511], ["O", 0.8296, 0.1645, 0.6738], ["O", 0.6584, 0.3272, 0.9581], ["Ta", 0.3397, 0.5069, 0.9386], ["Zr", 0.5192, 0.1334, 0.7537], ["O", 0.1961, 0.4143, 0.9089], ["Zr", 0.8146, 0.841, 0.9299], ["Zr", 0.6421, 0.5444, 0.8202], ["O", 0.6496, 0.1062, 0.9094], ["O", 0.0343, 0.8191, 0.731]]}, "definitions": "The barrier for holes is the channel's valence edge less the insulator's, and that for electrons is the insulator's conduction edge less the channel's. By our own rule, the glass's valence edge passes over one filled level for every 20 anions, which in oxides usually puts it 0.2 to 0.7 eV under the highest, and with nitrogen can put it further. Its conduction edge passes over up to as many empty levels that are spread over fewer than ten atoms.", "run_times": ["r²SCAN and HSE06 on the channel's crystal (4 atoms): 11 s on 16 vCPUs (Intel Xeon).", "melt, quench and vibrations of the glass with PET-MAD, 6 runs (104 atoms): 2,234 to 3,612 s each on 4 vCPUs (AMD EPYC).", "r²SCAN relaxation of the glass in the DFT code, 6 runs (104 atoms): 154 to 640 s each on 16 vCPUs (AMD EPYC, Intel Xeon).", "levels of the glass in the DFT code, once with HSE06 and twice with dielectric-dependent PBE0, 6 runs (104 atoms): 223 to 588 s each on 16 vCPUs (AMD EPYC, Intel Xeon).", "melt and quench of the insulator on the channel with PET-MAD, 10 runs (281 atoms): 701 to 3,771 s each on 16 vCPUs (AMD EPYC, Intel Xeon).", "r²SCAN relaxation of the stack in the DFT code, 10 runs (371 atoms): 381 to 808 s each on 16 vCPUs (Intel Xeon)."]}